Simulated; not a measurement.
{"formula": "Y2AlGe3", "space_group": "Pnma", "property": "plasma frequency and Fermi velocity", "method": {"name": "r²SCAN", "program": "The DFT code and BoltzTraP2 26.3.1", "known_error": "In our tests on 28 metals, its plasma frequencies missed the measured ones by 13% in the median and were mostly too high, most of all in the magnets Fe and FeSn, at 1.7 and 2.6 times the measured."}, "notes": ["BoltzTraP2 interpolated the bands from 1377 irreducible k-points. The sums over the Fermi surface are at 300 K, without spin–orbit coupling. The plasma frequency is Drude's, unscreened. All electrons are taken to have one mean free path λ, which isn't calculated. Correlations that make electrons heavier are left out."], "values": {"plasma_frequency_eV": 2.88, "rms_fermi_velocity_1e5_m_per_s": 4.6, "resistivity_times_mean_free_path_1e-16_ohm_m2": 28.7, "lowest_plasma_frequency_eV": 1.97, "highest_plasma_frequency_eV": 4.03, "resistivity_times_mean_free_path_along_best_axis_1e-16_ohm_m2": 15.7, "resistivity_times_mean_free_path_along_worst_axis_1e-16_ohm_m2": 56.4}, "structure": {"cell": {"a": 6.803, "b": 4.21, "c": 17.692}, "sites": [["Y", "4c", 0.1751, 0.25, 0.203], ["Y", "4c", 0.1661, 0.25, 0.4137], ["Al", "4c", 0.4484, 0.25, 0.5622], ["Ge", "4c", 0.0267, 0.25, 0.6774], ["Ge", "4c", 0.1374, 0.25, 0.8136], ["Ge", "4c", 0.2475, 0.25, 0.0332]], "relaxed_in": "r²SCAN", "starting_structure": "a calculated one from the Materials Project"}, "ground_state": {"method": "r²SCAN", "program": "dft", "energy_above_hull_meV_per_atom": 6, "magnetic_order": "none"}, "notes_on_the_results": {"notes": ["The plasma frequency is 4.03 eV along a, 2.17 along b and 1.97 along c, with a root mean square of 2.88.", "The resistivity times λ is 15.7 × 10⁻¹⁶ Ω m² along a, 43.7 along b and 56.4 along c, with a harmonic mean of 28.7."]}, "run_times": {"this_property": ["r²SCAN single point with band energies (24 atoms, 100 k-points, bands at 36 k-points): 2.6 min on 4 vCPUs (AMD EPYC 7R43).", "r²SCAN single point with band energies, 2 runs (24 atoms, 100 k-points): 3 s (bands at 90 k-points) and 5 s (bands at 320 k-points) on one H100 GPU.", "r²SCAN single point with band energies, 7 runs (24 atoms, 100 k-points): from 46 s (bands at 214 k-points) to 1.9 min (bands at 689 k-points) on 16 vCPUs, summing to 8.1 min.", "BoltzTraP2, band interpolation and Boltzmann transport, 5 runs (24 atoms): from 3 s (9 bands, 36 irreducible k-points) to 12 s (10 bands, 1,377 irreducible k-points) on 4 vCPUs (AMD EPYC), summing to 26 s.", "Together these used 2.4 vCPU-hours and 8 s of an H100."]}}